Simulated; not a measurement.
{"formula": "CaAuF6", "space_group": "P-1", "property": "band gap", "method": {"name": "HSE06, without phonons or spin–orbit coupling, but for the values that name the coupling", "program": "dft", "known_error": "We have no test on such magnets, and in our tests on 44 magnetic insulators of 3d metals HSE06 missed the measured gap by 0.7 eV on average."}, "notes": ["Whether the gap is direct is judged in the zone of the magnetic cell, which is twice as large as the crystal's primitive cell and folds its bands.", "That is with the moments along c, and is only an estimate, since a magnet's band edges may be other states in the two methods.", "The remaining notes are on the crystal's structure and ground state.", "r²SCAN can choose the wrong magnetic order, or give one to a crystal that really has none."], "values": {"band_gap_eV": 2.52, "gap_type": "direct", "least_direct_gap_eV": 2.52, "band_gap_with_spin_orbit_eV": 2.46, "sizes_of_the_largest_moments_within_atomic_spheres_μB": {"Au": 0.4, "F": 0.21}}, "structure": {"cell": {"a": 4.227, "b": 5.304, "c": 5.658, "alpha": 74.63, "beta": 67.7, "gamma": 78.63}, "sites": [["Ca", "1a", 0, 0, 0], ["Au", "1h", 0.5, 0.5, 0.5], ["F", "2i", 0.1829, 0.2537, 0.5595], ["F", "2i", 0.1651, 0.6805, 0.7621], ["F", "2i", 0.4662, 0.7904, 0.1515]], "relaxed_in": "r²SCAN", "starting_structure": "a calculated one from the Alexandria database"}, "ground_state": {"method": "r²SCAN", "program": "dft", "energy_above_hull_meV_per_atom": 67, "band_gap_eV": 1.18, "band_gap_with_spin_orbit_eV": 1.11, "magnetic_order": "antiferromagnetic"}, "notes_on_the_results": {"notes": ["The gap with spin–orbit coupling is HSE06's, less the 0.06 eV that the coupling takes from the gap in r²SCAN on this structure."]}, "run_times": {"this_property": ["HSE06 single point with band energies (16 atoms, 32 k-points, bands at 11 k-points, spin-polarised): 38 s on 16 vCPUs (AMD EPYC)."]}}